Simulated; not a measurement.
{"formula": "Y4AuC2", "space_group": "Cmcm", "property": "altermagnetism and spin splitting", "method": {"name": "r²SCAN", "program": "dft", "known_error": "Its classing of a given order agreed with a second analysis for all 137 antiferromagnets in our tests, so it is as sure as the calculated order and structure."}, "notes": ["The values leave out spin–orbit coupling.", "The remaining notes are on the crystal's structure and ground state.", "r²SCAN can give a metal moments that are too large, or that the real one lacks, and can choose the wrong order."], "caution": "The crystal's structure or ground state is in some doubt; see the notes after the results.", "structure": {"cell": {"a": 3.694, "b": 12.224, "c": 12.95}, "sites": [["Y", "4a", 0, 0, 0], ["Y", "4c", 0, 0.4289, 0.25], ["Y", "8f", 0, 0.2644, 0.6041], ["Au", "4c", 0, 0.1129, 0.25], ["C", "8f", 0, 0.3645, 0.0616]], "relaxed_in": "r²SCAN", "starting_structure": "a calculated one from the Alexandria database"}, "values": {"is_altermagnet": false, "largest_spin_moment_within_a_sphere_μB": 0.11}, "ground_state": {"method": "r²SCAN", "program": "dft", "energy_above_hull_meV_per_atom": 62, "magnetic_order": "antiferromagnetic", "kind_of_order_is_decided_in_this_method": false}, "notes_on_the_results": {"notes": ["In the calculated order, spins are parallel out to 3.83 Å, and opposed in all of the Y1–Y2 pairs at 6.16 Å and in all of the Y1–Y1 pairs at 6.39 Å. An element's sites are numbered as they come in the structure. The real crystal's pattern can be another.", "It isn't an altermagnet, since a translation takes one spin's atoms to the other's, which makes the two spins' bands the same at every k-point. None of the orders that were searched is one.", "The remaining notes are on the crystal's structure and ground state.", "The magnetic order is undecided, since the lowest states are too close to rank with confidence."]}}